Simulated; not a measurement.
{"material": "amorphous Fe₅₄Co₁₈Ta₁₈B₁₀", "nominal_atomic_percent": {"B": 10.0, "Co": 18.0, "Fe": 54.0, "Ta": 18.0}, "how_its_cells_were_made": "The learned potential PET-OMat-S 1.0 cooled 4 melts of about 100 atoms (starting temperature 3700 to 4200 K) at 100 to 120 K/ps, with its pressure corrected to DFT's, to 45% of their starting temperature, and then to 300 K in a few ps. VASP, in r²SCAN at one k-point, with collinear spin from a ferromagnetic start, then relaxed each glass's atoms and volume at 0 K. So fast a quench leaves more disorder than a real glass has, and the composition may really crystallise or unmix.", "cell": "Number 2 of 3. One cell's values scatter about the glass's.", "atoms_in_the_cell": {"B": 10, "Co": 18, "Fe": 54, "Ta": 18}, "structure": {"method": "A learned potential's quench, relaxed in r²SCAN by VASP.", "cubic_cell_side_angstrom": 10.662, "positions_angstrom": {"B": [[7.42, 2.36, 1.37], [2.3, 0.31, 1.51], [1.95, 8.55, 8.93], [7.36, 0.96, 0.16], [5.82, 9.26, 3.09], [6.27, 5.03, 2.43], [8.36, 8.05, 4.36], [0.9, 5.22, 10.35], [1.48, 6.48, 3.03], [8.11, 2.22, 5.49]], "Co": [[4.67, 9.4, 6.61], [2.8, 4.95, 0.52], [5.45, 2.96, 8.09], [2.58, 0.86, 9.99], [8.37, 8.89, 6.25], [0.59, 4.79, 1.78], [9.32, 7.64, 0.08], [0.54, 5.13, 4.33], [10.26, 9.33, 1.28], [9.41, 6.24, 8.41], [1.13, 7.51, 4.85], [2.45, 3.75, 5.3], [3.2, 7.12, 9.95], [1.99, 9.48, 5.61], [9.53, 1.51, 4.26], [3.02, 6.15, 4.66], [6.9, 4.49, 0.4], [7.67, 4.54, 8.81]], "Fe": [[8.39, 4.36, 2.12], [5.31, 0.13, 10.39], [0.76, 6.94, 9.13], [0.97, 2.91, 3.72], [3.26, 7.17, 1.92], [8.49, 2.7, 7.61], [1.0, 7.02, 0.84], [9.02, 0.23, 9.56], [9.22, 3.91, 4.28], [8.99, 8.53, 8.54], [5.45, 7.1, 3.03], [2.07, 10.44, 7.88], [7.56, 10.65, 4.33], [3.86, 4.92, 6.84], [0.28, 9.51, 9.57], [4.45, 0.89, 8.23], [3.56, 0.64, 5.93], [2.33, 5.04, 8.86], [6.99, 1.31, 8.76], [0.3, 8.61, 7.09], [10.1, 2.78, 1.92], [4.03, 9.65, 2.02], [2.75, 0.42, 3.58], [7.74, 8.73, 2.54], [0.58, 0.68, 2.76], [10.54, 3.03, 6.23], [4.6, 2.68, 5.9], [4.69, 3.68, 1.64], [9.47, 5.32, 0.06], [3.72, 2.51, 3.71], [0.21, 1.5, 8.52], [3.9, 9.3, 9.0], [5.19, 7.42, 8.24], [7.67, 9.39, 0.12], [0.44, 0.9, 0.37], [5.15, 6.62, 5.74], [4.89, 4.67, 4.1], [5.9, 2.48, 10.55], [2.68, 4.68, 2.88], [2.45, 9.25, 0.25], [7.42, 6.64, 1.41], [6.4, 8.64, 5.08], [9.05, 4.87, 6.51], [3.59, 2.93, 10.09], [10.49, 4.11, 8.56], [1.01, 3.18, 10.36], [6.34, 0.24, 1.93], [4.26, 1.33, 1.63], [2.18, 2.5, 1.61], [5.16, 0.4, 4.11], [9.66, 6.98, 5.63], [7.22, 6.84, 9.7], [6.38, 1.01, 6.33], [5.01, 5.89, 0.96]], "Ta": [[3.85, 8.6, 4.37], [9.08, 0.39, 6.85], [6.65, 4.03, 6.2], [5.37, 8.29, 0.36], [6.74, 2.68, 3.58], [1.52, 8.88, 2.7], [4.97, 5.14, 9.19], [7.45, 5.91, 4.22], [8.95, 2.68, 10.28], [6.56, 9.53, 8.28], [2.4, 2.77, 7.74], [8.84, 0.55, 1.95], [9.8, 6.91, 2.77], [7.3, 6.75, 7.1], [1.04, 1.0, 5.61], [1.0, 5.51, 6.72], [2.91, 7.52, 7.13], [10.08, 9.54, 4.41]]}}, "density": {"method": "The volume that VASP's r²SCAN gave after the learned potential's quench.", "known_error": "Against 31 measured amorphous metals it was 3% high on average, and its root-mean-square error in a change was 9%.", "g_per_cm3": 10.2}}